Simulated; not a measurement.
{"formula": "Zn2GeSiP4", "space_group": "I-4", "property": "band gap under pressure", "method": {"name": "r²SCAN, from cells of slightly less and more volume with the shape and atoms relaxed, at 0 K", "program": "dft", "known_error": "In our tests of r²SCAN on nine mostly stiff crystals without moments, the gap's dE/d ln V was on average 1.0 eV from the measured one and its dE/dP 7 meV per GPa, though a soft crystal's error per GPa can be many times that."}, "notes": ["The remaining notes are on the crystal's structure and ground state.", "The gap in r²SCAN is typically 20 to 30% too narrow, by our tests."], "caution": "Some of these results are doubtful; see the notes after them.", "structure": {"cell": {"a": 5.412, "c": 10.595}, "sites": [["Zn", "2a", 0, 0, 0], ["Zn", "2c", 0, 0.5, 0.25], ["Ge", "2b", 0, 0, 0.5], ["Si", "2d", 0, 0.5, 0.75], ["P", "8g", 0.2395, 0.2562, 0.6277]], "relaxed_in": "r²SCAN", "starting_structure": "a calculated one from the Open Quantum Materials Database"}, "values": {"gap_slope_with_pressure_meV_per_GPa": -9.7, "gap_slope_with_log_volume_eV": 0.86, "least_direct_gap_slope_with_log_volume_eV": 1.92, "hydrostatic_bulk_modulus_GPa": 89.0}, "ground_state": {"method": "r²SCAN", "program": "dft", "energy_above_hull_meV_per_atom": 0, "band_gap_eV": 1.39, "magnetic_order": "none"}, "notes_on_the_results": {"notes": ["With 2% less and more volume (steps of 0.02 in ln V), and the shape and atoms relaxed, the pressure changes by +1.86 and −1.70 GPa, which is a bulk modulus of 89.0 GPa. Each 1% of volume changes a by 0.34% and c by 0.32%.", "The r²SCAN gap changes by −18 meV when squeezed and by +16 meV when stretched, so dE/d ln V is 0.86 eV and dE/dP is −9.7 meV per GPa.", "The least direct gap changes by −39 meV when squeezed and by +38 meV when stretched, so its dE/d ln V is 1.92 eV and its dE/dP is −21.6 meV per GPa.", "A slope of under 1 eV in the volume is within the method's error, so even its sign is unsure."]}, "run_times": {"this_property": ["r²SCAN relaxation in a fixed cell, 5 runs (8 atoms, 245 k-points): from 9 s (1 step) to 19 s (3 steps) on 16 vCPUs (AMD EPYC), summing to 64 s.", "r²SCAN single point with band energies, 3 runs (8 atoms, 75 k-points, bands at 25 k-points): 5 to 6 s each on 4 vCPUs (AMD EPYC), summing to 16 s.", "Together these used 18 vCPU-minutes."]}}